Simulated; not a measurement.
{"formula": "La4IrTe2S", "space_group": "P2/m", "property": "optical response and colour of a metal", "method": {"name": "r²SCAN+rVV10", "program": "dft", "known_error": "In our tests on 21 metals, its reflectance near 633 nm missed the measured one by 4 percentage points in the median, but by 19 to 28 in copper, TiN and AuAl₂, and in an earlier test by 38 in VN."}, "notes": ["The spectrum is that of independent particles, without local fields or spin–orbit coupling. The free electrons' damping isn't calculated, but taken as 0.1 eV. The transitions between bands are smeared by 0.1 eV, and their lifetimes, which would smooth peaks and dips, are left out.", "A reflectance is a flat surface's at normal incidence, and the colour is that of its mirror reflection in daylight. They and ε are means over polarisations. The film is free-standing and has that mean ε, and the sunlight is AM1.5G. The sphere is far smaller than the wavelength, and a value for a range is a mean over photon energy. The dip is the lowest clear local minimum from 390 to 750 nm, and its place is only rough.", "r²SCAN+rVV10 misplaces the f levels of La, so the transitions from or to them are unreliable.", "The lowest plasmon is taken as the first energy at which ε₁ rises through zero with an ε₂ under 2, or under 5 if that zero is sharp. The strongest peak of energy loss can lie far higher. Over 8 eV ε₁ often grazes zero, so the plasmon can be many eV wide, and another zero could have counted. Its energy hasn't been tested against measurement."], "values": {"unscreened_plasma_energy_of_free_electrons_eV": 2.35, "least_unscreened_plasma_energy_over_polarisations_eV": 1.85, "polarisation_of_plasmon_and_onset": "in the direction in which the crystal conducts best", "lowest_plasmon_eV": 13.46, "interband_onset_eV": null, "reflectance_percent": {"450 nm": 36, "550 nm": 28, "633 nm": 24, "650 nm": 24}, "permittivity_at_633_nm": {"ε1": 6.7, "ε2": 4.0}, "dip_in_reflectance": {"wavelength_nm": 650, "reflectance_percent": 24}, "interband_ε2": {"0.5 eV": 31, "0.75 eV": 15, "1 eV": 7.5, "1.25 eV": 5.0, "1.5 eV": 5.2, "2 eV": 3.9, "3 eV": 9.8, "5 eV": 9.6}, "colour_CIELAB": {"L*": 60, "a*": -2, "b*": -10, "C*": 10}, "sunlight_absorbed_by_an_opaque_piece_percent": 65, "daylight_through_a_10_nm_film_percent": 56, "width_of_hyperbolic_range_eV": 0.0, "absorption_of_a_small_sphere_in_water_um2_per_um3": {"400 to 700 nm": 9.2, "700 to 1350 nm": 11}, "mean_interband_ε2_from_800_to_2500_nm": 11}, "structure": {"cell": {"a": 7.62, "b": 4.264, "c": 7.873, "beta": 109.45}, "sites": [["La", "2m", 0.2603, 0, 0.778], ["La", "2n", 0.2192, 0.5, 0.2057], ["Ir", "1a", 0, 0, 0], ["Te", "1f", 0, 0.5, 0.5], ["Te", "1g", 0.5, 0, 0.5], ["S", "1e", 0.5, 0.5, 0]], "relaxed_in": "r²SCAN+rVV10", "starting_structure": "a calculated one from the Alexandria database"}, "ground_state": {"method": "r²SCAN+rVV10", "program": "dft", "energy_above_hull_meV_per_atom": 19, "magnetic_order": "none"}, "notes_on_the_results": {"notes": ["The free electrons' plasma energy is 2.35 eV (2.7 along b, 2.4 nearly perpendicular to the ab plane and 1.9 at 9° from a). The plasmon is given for light polarised in the direction in which the crystal conducts best. That polarisation's ε₁ first rises through zero at 1.35 eV, but with an ε₂ of 4.3 that is too damped to count as a plasmon. With such a loss a zero counts only if its width is under a fifth of its energy, and this one's width is 0.38 eV. The lowest zero that is sharp, or has little loss, is the plasmon at 13.46 eV.", "Up to 8 eV, the mean ε₂ of the transitions between bands has a local peak of 10 at 5.3 eV. For light polarised in the direction in which the crystal conducts best, the ε₂ of the transitions between bands is already over 1 at 0.3 eV, the lowest energy that is looked at, so no onset is given. A clear window, in which it stays under 1 just above the plasmon, is looked for only where the plasmon lies under 5 eV.", "Between 0.5 and 5 eV, a small sphere of it in water absorbs with its most prominent peak at 1.10 eV, where its cross-section for each volume is 16 μm² per μm³ and ε is −2.6 + 4.2i for the polarisation that absorbs most. By 5 eV that cross-section has risen further, to 39. The sphere's plasmon needs ε₁ near −3.5 and a small ε₂.", "From 0.50 eV to 1.35 eV, ε₁ is negative for one polarisation and positive for another, and that is the widest of several such stretches. But to count as hyperbolic it has to be larger in size than ε₂ in both, and no such range is 0.05 eV wide. Within that stretch it comes nearest at 1.11 eV, where ε is −2.4 + 4.2i at 41° from c and 3.8 + 6.6i at 22° from a."]}, "run_times": {"this_property": ["r²SCAN+rVV10 single point with independent-particle optics (8 atoms, 250 k-points, 170 bands, k·p interpolation between the k-points): 71 s on 16 vCPUs (AMD EPYC)."]}}